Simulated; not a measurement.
{"formula": "KLi2NbSe4", "space_group": "I-42m", "property": "spin–orbit splittings at the band edges", "method": {"name": "r²SCAN with spin–orbit coupling", "program": "dft", "known_error": "In our tests on 11 semiconductors with no atom heavier than tellurium, r²SCAN's split-off energies were typically 5% under the measured ones (in Carrier and Wei, arXiv:cond-mat/0403409), while its gaps are usually too narrow, and its spin splittings have had only one test against measurement (Sakano et al., arXiv:1205.3005)."}, "notes": ["The bands, and so the gap, were made self-consistent with spin–orbit coupling, with no atom moved.", "Coordinates of k are in the reciprocal axes of the conventional cell.", "The remaining notes are on the crystal's structure and ground state.", "The gap in r²SCAN+rVV10 is typically 20 to 30% too narrow, by our tests."], "values": {"r²SCAN_gap_without_the_coupling_eV": 1.83, "r²SCAN_gap_with_the_coupling_eV": 1.78, "valence_top_at": "near k = (0.04, 0.04, 1)", "conduction_bottom_at": "zone-boundary point k = (0, 0, 1)", "valence_split_off_energy_eV": 0.2, "valence_spin_splitting_meV": 39, "valence_spin_splitting_coefficient_α_eV_Å": 0.38, "conduction_spin_splitting_meV": 0, "conduction_spin_splitting_coefficient_α_eV_Å": "under 0.05"}, "structure": {"cell": {"a": 7.007, "c": 8.65}, "sites": [["K", "2a", 0, 0, 0], ["Li", "4d", 0, 0.5, 0.25], ["Nb", "2b", 0, 0, 0.5], ["Se", "8i", 0.1987, 0.1987, 0.3402]], "relaxed_in": "r²SCAN+rVV10", "starting_structure": "a calculated one from the Alexandria database"}, "ground_state": {"method": "r²SCAN+rVV10", "program": "dft", "energy_above_hull_meV_per_atom": 47, "magnetic_order": "none"}, "notes_on_the_results": {"notes": ["Without the coupling, the valence edge at the zone-boundary point k = (0, 0, 1) has three levels within 92 meV. With it, the second pair of levels there lies 63 meV lower than the first, and the third 241 meV lower. That fits one threefold level which the crystal field has split, with a split-off energy of 198 meV, though the levels' orbitals weren't examined.", "Without the coupling, the conduction edge isn't a threefold level that lies clear of the other bands, so it gets no split-off energy.", "Spins at the valence edge: the band's two branches lie 39 meV apart. The edge lies 0.053 Å⁻¹ from the zone-boundary point k = (0, 0, 1), where time reversal makes them meet, and 10.0 meV higher than the band there. Near that point they part by 2αk, with a linear coefficient α of 0.38 eV Å across [0 0 1] and next to nothing along it. The spins turn the opposite way to k as k goes round the point, in Dresselhaus's pattern. Their component along any one axis makes up at most 50% of their squared length, with each direction of k weighted by its splitting squared. Rashba's pattern makes up 0% of the spins' squared length, with the same weights.", "Spins at the conduction edge: the band's two branches lie within 1 meV of each other. Near the zone-boundary point k = (0, 0, 1) they have no splitting that is linear in k, or one with a coefficient under 0.05 eV Å."]}, "run_times": {"this_property": ["r²SCAN single point, 2 runs (8 atoms): 5 s (75 k-points) and 8 s (192 k-points) on 4 vCPUs (Intel Xeon).", "r²SCAN single point with band energies, 2 runs (8 atoms, 75 k-points): 7 s (bands at 12 k-points) and 12 s (bands at 59 k-points) on 4 vCPUs (Intel Xeon).", "r²SCAN+SOC single point with band energies (8 atoms, 75 k-points, with a search for the band edges over many further k-points): 15 s on 16 vCPUs (Intel Xeon).", "Together these used 6.1 vCPU-minutes."]}}